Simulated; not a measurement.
{"material": "Ir on BeTe(110)", "family": "semiconductors under one contact", "design": {"semiconductor": "BeTe", "face": "(110)", "contact": "Ir"}, "name": "Ir on BeTe(110)", "semiconductor": "BeTe", "semiconductor_face": "(110)", "contact": "Ir", "contact_structure": "fcc", "contact_space_group": "Fm-3m", "spin": "none, so any magnetic order is left out", "terminating_element": null, "segregated_element": null, "method": "Periodic cells of alternating semiconductor and contact, each with two interfaces and its own orientation of the contact, which takes the strain. The learned potential PET-MAD chose each cell's endings and arrangement. Our DFT code then relaxed all but the semiconductor's middle in r²SCAN (PAW, 480 eV). A barrier joins r²SCAN's Fermi level to the bulk's HSE06 band edges through the electrostatic potential in that middle, with spin–orbit coupling in the valence edge. It and the interface energy are means of the cell's two interfaces. The interface energy is against the bulk semiconductor and the strained contact, whose strain energy is the learned potential's, at the chemical potentials given, which are in the middle of any range that is left free, and against the pure element for any added atoms. That with no reservoir has each cell at the potentials that favour it least, of those that the two crystals allow. A relaxation has settled once its forces are under 0.12 eV/Å and the next step promises under 0.03 eV, or once they are under 0.35 eV/Å and two steps have gained under 0.03 eV.", "check_against_measurements": {"summary": "The calculated electron barriers were compared with 84 published values, for cleanly laid metals and a few silicides on 16 semiconductors, and their difference between two semiconductors under one contact was 0.42 eV off (root mean square), or 0.38 eV without two partly finished cases. Diamond, SiC, GaN and ZnO were then set aside, as their barriers had been 0.6 to 1.2 eV off in separate checks of changing the contact, and on the other eleven it was 0.30 eV off, against 0.58 eV for predicting none, with barriers that were 0.16 eV too low on average, and nearly 0.4 eV on ZnS, ZnTe and CdTe. The difference between two contacts on one III–V crystal was worse than predicting none, and so was that between two nitrides or other such compounds on Si or Ge. On Ge, counting a later comparison, six of the seven contacts that were calculated under 0.35 eV measure 0.49 to 0.60. The ordered alloys, InAs, GaSb, AlSb, AlP, BP, BAs, BeTe, CdSe, the polar faces of CdS, compound contacts on any of these but Si and Ge, hole barriers, interface energies and the effect of changing the face are unchecked.", "properties": {"electron barrier": {"bar": "missed, with an error in a change of 0.42 eV, against a bar of 0.40 and 1.50 for predicting no change, once two partly finished cases are counted", "least_change_taken_as_resolved": "0.45 eV"}}, "failed": {"a barrier's change between two contacts on one III–V crystal": "an error in a change of 0.22 eV, against a bar of 0.40 and 0.17 for predicting no change", "a barrier's change between two nitrides or other such compounds on Si or Ge": "an error in a change of 0.36 eV, against a bar of 0.40 and 0.26 for predicting no change"}}, "notes": ["every interface is clean and at 0 K; the search lets the outer 3 to 4 Å of each crystal mix, which for a reactive metal can take up most or all of the contact, as that may be only 11 Å thick", "the search is short and can miss the lowest arrangement, and the barriers have no image lowering or band bending", "the k-mesh is shifted to leave out the zone's centre, so states at a band's very edge aren't sampled; a negative barrier means that the Fermi level lies in the band, and its size is rough", "VASP supplied the band edges' small steps from the k-mesh to the true extrema, and the spin–orbit shift"], "caution": "Some of these results are doubtful; see the notes after them.", "electron_barrier_eV": 1.44, "hole_barrier_eV": 0.97, "hse06_band_gap_eV": 2.41, "interface_energy_J_per_m2": 1.33, "interface_energy_with_no_reservoir_J_per_m2": 1.46, "values_are": "means over the cells", "cells_without_a_result": 0, "barrier_standard_error_eV": 0.1, "barrier_standard_error_is": "from the 0.14 eV by which such a contact's cells usually scatter", "chemical_potentials_against_the_elements_eV": {"Be": -0.47, "Te": -0.47, "Ir": 0.0}, "cells": [{"contact_face": "(100)", "contact_strains_percent": [4.1, -1.8], "area_angstrom2": 45.3, "formula": "Be28Ir42Te26", "electron_barrier_eV": 1.34, "hole_barrier_eV": 1.07, "interface_energy_J_per_m2": 1.24, "k_mesh": [6, 4, 1], "largest_force_eV_per_angstrom": 0.038, "relaxation_settled": true, "thickest_mixed_layer_angstrom": 0.0, "contact_atoms": 42, "contact_atoms_over_3.6_angstrom_from_the_semiconductors": 24, "structure_from_the_learned_potential": {"lattice_angstrom": [[0.0, 5.66, 0.0], [-8.005, 0.0, 0.0], [-4.004, 0.007, 39.507]], "species": ["Ir", "Ir", "Ir", "Ir", "Ir", "Ir", "Ir", "Ir", "Ir", "Ir", "Ir", "Ir", "Be", "Be", "Be", "Te", "Te", "Te", "Te", "Be", "Be", "Be", "Be", "Te", "Te", "Te", "Te", "Be", "Be", "Te", "Te", "Be", "Be", "Te", "Te", "Be", "Be", "Te", "Te", "Be", "Be", "Te", "Te", "Be", "Be", "Te", "Te", "Be", "Be", "Te", "Te", "Be", "Be", "Te", "Te", "Be", "Be", "Be", "Be", "Te", "Te", "Te", "Te", "Be", "Be", "Be", "Ir", "Ir", "Ir", "Ir", "Ir", "Ir", "Ir", "Ir", "Ir", "Ir", "Ir", "Ir", "Ir", "Ir", "Ir", "Ir", "Ir", "Ir", "Ir", "Ir", "Ir", "Ir", "Ir", "Ir", "Ir", "Ir", "Ir", "Ir", "Ir", "Ir"], "cartesian_positions_angstrom": [[-7.86, 4.502, -15.992], [-5.171, 4.504, -15.956], [-2.541, 4.501, -15.95], [-7.861, 1.668, -15.934], [-5.168, 1.67, -15.893], [-2.552, 1.676, -15.884], [-6.504, 3.092, -14.062], [-6.5, 0.236, -14.051], [-1.207, 3.086, -14.046], [-1.202, 0.246, -14.045], [-3.873, 2.998, -13.93], [-3.857, 0.296, -13.926], [-7.846, 1.667, -12.983], [-5.302, 1.67, -12.681], [-2.437, 1.674, -12.668], [-7.845, 4.504, -12.232], [-3.602, 4.465, -11.856], [-5.984, 1.474, -10.09], [-2.013, 1.433, -10.056], [-7.987, 5.756, -9.874], [-4.044, 5.721, -9.79], [-6.005, 2.822, -8.013], [-1.994, 2.827, -8.016], [0.005, 4.234, -8.008], [-4.004, 4.207, -7.953], [-6.004, 1.415, -6.004], [-2.001, 1.415, -6.004], [-4.002, 0.0, -6.004], [0.0, 0.0, -6.004], [-4.002, 4.245, -4.002], [0.0, 4.245, -4.002], [-2.001, 2.83, -4.002], [-6.004, 2.83, -4.002], [-2.001, 1.415, -2.001], [-6.004, 1.415, -2.001], [0.0, 0.0, -2.001], [-4.002, 0.0, -2.001], [0.0, 4.245, 0.0], [-4.002, 4.245, 0.0], [-6.004, 2.83, 0.0], [-2.001, 2.83, 0.0], [-6.004, 1.415, 2.001], [-2.001, 1.415, 2.001], [-4.002, 0.0, 2.001], [0.0, 0.0, 2.001], [-4.002, 4.245, 4.002], [0.0, 4.245, 4.002], [-2.001, 2.83, 4.002], [-6.004, 2.83, 4.002], [-2.001, 1.415, 6.004], [-6.004, 1.415, 6.004], [0.0, 0.0, 6.004], [-4.002, 0.0, 6.004], [-0.007, 4.208, 7.953], [-4.0, 4.232, 8.006], [-2.006, 2.82, 8.012], [-6.002, 2.827, 8.016], [-0.051, 5.717, 9.796], [-3.99, 5.756, 9.867], [-6.022, 1.43, 10.055], [-1.99, 1.472, 10.089], [-7.594, 4.466, 11.856], [-3.842, 4.507, 12.236], [-6.439, 1.678, 12.667], [-1.3, 1.672, 12.683], [-3.84, 1.67, 12.984], [-7.859, 0.299, 13.928], [-7.875, 3.001, 13.935], [-5.204, 0.248, 14.043], [-5.209, 3.087, 14.051], [-2.495, 0.238, 14.054], [-2.499, 3.095, 14.066], [-6.555, 1.68, 15.888], [-1.165, 1.674, 15.899], [-3.858, 1.671, 15.938], [-6.543, 4.506, 15.953], [-1.169, 4.508, 15.96], [-3.858, 4.507, 15.993], [-2.526, 0.274, 17.83], [-7.862, 0.27, 17.843], [-5.199, 0.273, 17.829], [-2.527, 3.083, 17.834], [-7.862, 3.089, 17.848], [-5.198, 3.078, 17.83], [-1.193, 4.508, 19.755], [-6.526, 4.506, 19.755], [-3.861, 4.504, 19.755], [-1.192, 1.677, 19.755], [-6.53, 1.676, 19.756], [-3.862, 1.672, 19.756], [-7.863, 3.091, 21.661], [-5.198, 3.08, 21.679], [-2.528, 3.085, 21.676], [-7.863, 0.272, 21.667], [-5.2, 0.274, 21.681], [-2.527, 0.277, 21.68]]}, "structure_relaxed_in_r2scan": {"lattice_angstrom": [[0.0, 5.66, 0.0], [-8.005, 0.0, 0.0], [-4.032, 0.005, 39.455]], "species": ["Ir", "Ir", "Ir", "Ir", "Ir", "Ir", "Ir", "Ir", "Ir", "Ir", "Ir", "Ir", "Be", "Be", "Be", "Te", "Te", "Te", "Te", "Be", "Be", "Be", "Be", "Te", "Te", "Te", "Te", "Be", "Be", "Te", "Te", "Be", "Be", "Te", "Te", "Be", "Be", "Te", "Te", "Be", "Be", "Te", "Te", "Be", "Be", "Te", "Te", "Be", "Be", "Te", "Te", "Be", "Be", "Te", "Te", "Be", "Be", "Be", "Be", "Te", "Te", "Te", "Te", "Be", "Be", "Be", "Ir", "Ir", "Ir", "Ir", "Ir", "Ir", "Ir", "Ir", "Ir", "Ir", "Ir", "Ir", "Ir", "Ir", "Ir", "Ir", "Ir", "Ir", "Ir", "Ir", "Ir", "Ir", "Ir", "Ir", "Ir", "Ir", "Ir", "Ir", "Ir", "Ir"], "cartesian_positions_angstrom": [[-7.805, 4.503, -15.969], [-5.114, 4.5, -15.956], [-2.486, 4.497, -15.952], [-7.796, 1.668, -15.944], [-5.124, 1.669, -15.891], [-2.472, 1.676, -15.891], [-6.455, 3.085, -14.06], [-6.442, 0.254, -14.043], [-1.147, 3.068, -14.05], [-1.138, 0.267, -14.058], [-3.822, 3.016, -13.966], [-3.794, 0.308, -13.941], [-7.788, 1.674, -12.945], [-5.241, 1.676, -12.693], [-2.395, 1.683, -12.66], [-7.809, 4.519, -12.256], [-3.466, 4.467, -11.82], [-6.042, 1.485, -10.076], [-2.077, 1.412, -10.04], [-8.04, 5.767, -9.868], [-4.149, 5.682, -9.846], [-6.03, 2.828, -8.008], [-2.027, 2.833, -8.025], [-0.021, 4.238, -8.012], [-4.038, 4.22, -7.957], [-6.004, 1.415, -6.004], [-2.001, 1.415, -6.004], [-4.002, 0.0, -6.004], [0.0, 0.0, -6.004], [-4.002, 4.245, -4.002], [0.0, 4.245, -4.002], [-2.001, 2.83, -4.002], [-6.004, 2.83, -4.002], [-2.001, 1.415, -2.001], [-6.004, 1.415, -2.001], [0.0, 0.0, -2.001], [-4.002, 0.0, -2.001], [0.0, 4.245, 0.0], [-4.002, 4.245, 0.0], [-6.004, 2.83, 0.0], [-2.001, 2.83, 0.0], [-6.004, 1.415, 2.001], [-2.001, 1.415, 2.001], [-4.002, 0.0, 2.001], [0.0, 0.0, 2.001], [-4.002, 4.245, 4.002], [0.0, 4.245, 4.002], [-2.001, 2.83, 4.002], [-6.004, 2.83, 4.002], [-2.001, 1.415, 6.004], [-6.004, 1.415, 6.004], [0.0, 0.0, 6.004], [-4.002, 0.0, 6.004], [-0.039, 4.22, 7.959], [-4.027, 4.238, 8.014], [-2.031, 2.827, 8.012], [-6.034, 2.832, 8.028], [-0.152, 5.682, 9.85], [-4.045, 5.768, 9.873], [-6.086, 1.415, 10.047], [-2.046, 1.484, 10.081], [-7.487, 4.47, 11.832], [-3.828, 4.523, 12.268], [-6.42, 1.688, 12.673], [-1.262, 1.682, 12.704], [-3.81, 1.679, 12.959], [-7.821, 0.313, 13.951], [-7.848, 3.022, 13.98], [-5.164, 0.271, 14.069], [-5.174, 3.073, 14.065], [-2.464, 0.259, 14.054], [-2.476, 3.09, 14.073], [-6.5, 1.679, 15.904], [-1.147, 1.673, 15.904], [-3.819, 1.672, 15.958], [-6.514, 4.503, 15.965], [-1.138, 4.506, 15.968], [-3.828, 4.509, 15.982], [-2.492, 0.253, 17.82], [-7.831, 0.272, 17.816], [-5.168, 0.255, 17.817], [-2.492, 3.101, 17.821], [-7.829, 3.082, 17.829], [-5.163, 3.094, 17.817], [-1.157, 4.507, 19.734], [-6.502, 4.504, 19.733], [-3.83, 4.502, 19.734], [-1.16, 1.673, 19.734], [-6.497, 1.674, 19.734], [-3.828, 1.674, 19.734], [-7.831, 3.082, 21.638], [-5.165, 3.094, 21.649], [-2.495, 3.101, 21.646], [-7.833, 0.272, 21.652], [-5.17, 0.256, 21.651], [-2.494, 0.253, 21.647]]}}, {"contact_face": "(110)", "contact_strains_percent": [-1.8, -1.8], "area_angstrom2": 90.6, "formula": "Be58Ir82Te56", "electron_barrier_eV": 1.53, "hole_barrier_eV": 0.88, "interface_energy_J_per_m2": 1.43, "rough_electron_barriers_at_the_semiconductors_upper_and_lower_faces_from_the_field_in_its_middle_eV": [1.39, 1.67], "k_mesh": [4, 2, 1], "largest_force_eV_per_angstrom": 0.032, "relaxation_settled": true, "thickest_mixed_layer_angstrom": 2.1, "contact_atoms": 82, "contact_atoms_over_3.6_angstrom_from_the_semiconductors": 39, "structure_from_the_learned_potential": {"lattice_angstrom": [[8.005, 0.0, 0.0], [0.0, 11.32, 0.0], [0.832, 0.052, 40.835]], "species": ["Ir", "Ir", "Ir", "Ir", "Ir", "Ir", "Ir", "Ir", "Ir", "Ir", "Ir", "Ir", "Ir", "Ir", "Ir", "Ir", "Ir", "Ir", "Be", "Be", "Ir", "Ir", "Ir", "Ir", "Ir", "Ir", "Ir", "Be", "Be", "Ir", "Be", "Ir", "Te", "Te", "Te", "Te", "Be", "Te", "Te", "Te", "Te", "Be", "Be", "Be", "Te", "Te", "Be", "Be", "Te", "Be", "Be", "Te", "Be", "Be", "Be", "Be", "Te", "Te", "Te", "Te", "Te", "Te", "Te", "Te", "Be", "Be", "Be", "Be", "Te", "Te", "Te", "Te", "Be", "Be", "Be", "Be", "Te", "Te", "Te", "Te", "Be", "Be", "Be", "Be", "Te", "Te", "Te", "Te", "Be", "Be", "Be", "Be", "Te", "Te", "Te", "Te", "Be", "Be", "Be", "Be", "Te", "Te", "Te", "Te", "Be", "Be", "Be", "Be", "Te", "Te", "Te", "Te", "Be", "Be", "Be", "Be", "Te", "Te", "Te", "Te", "Be", "Be", "Be", "Be", "Be", "Be", "Be", "Be", "Te", "Te", "Te", "Te", "Te", "Te", "Te", "Te", "Ir", "Ir", "Ir", "Be", "Be", "Be", "Ir", "Ir", "Ir", "Ir", "Ir", "Ir", "Ir", "Be", "Be", "Ir", "Ir", "Ir", "Ir", "Ir", "Ir", "Ir", "Ir", "Ir", "Ir", "Ir", "Ir", "Ir", "Ir", "Ir", "Ir", "Ir", "Ir", "Ir", "Ir", "Ir", "Ir", "Ir", "Ir", "Ir", "Ir", "Ir", "Ir", "Ir", "Ir", "Ir", "Ir", "Ir", "Ir", "Ir", "Ir", "Ir", "Ir", "Ir", "Ir", "Ir", "Ir", "Ir", "Ir", "Ir"], "cartesian_positions_angstrom": [[7.555, 8.667, -18.639], [4.88, 4.909, -18.627], [5.78, 2.374, -18.638], [3.072, 9.94, -18.608], [0.442, 6.147, -18.603], [2.196, 1.108, -18.582], [1.322, 3.614, -18.59], [6.696, 11.166, -18.564], [3.959, 7.408, -18.568], [5.346, 9.274, -17.292], [6.225, 6.793, -17.275], [7.989, 1.726, -17.26], [3.592, 3.033, -17.222], [4.39, 0.52, -17.21], [7.132, 4.257, -17.247], [1.762, 8.072, -17.186], [2.613, 5.485, -17.179], [0.899, 10.604, -16.941], [3.262, 9.928, -16.304], [2.351, 1.051, -16.232], [4.904, 4.934, -15.936], [5.786, 2.493, -15.921], [1.342, 3.446, -15.881], [0.43, 6.049, -15.844], [7.526, 8.626, -15.83], [6.53, 11.149, -15.762], [4.0, 7.451, -15.778], [5.137, 9.402, -15.024], [7.245, 4.155, -14.935], [1.895, 9.188, -14.722], [0.409, 10.894, -14.55], [3.883, 11.276, -14.479], [6.087, 7.142, -14.108], [2.18, 6.7, -14.021], [1.793, 1.699, -13.909], [5.93, 1.318, -13.724], [2.018, 8.568, -12.14], [3.996, 9.988, -12.102], [0.024, 9.929, -12.069], [7.953, 4.269, -12.061], [4.052, 4.273, -12.054], [6.009, 8.562, -11.971], [2.023, 2.979, -11.834], [6.0, 2.976, -11.609], [2.008, 7.091, -10.102], [5.983, 7.107, -10.02], [7.983, 5.697, -10.064], [4.0, 5.646, -10.05], [2.01, 1.423, -9.974], [0.051, 11.294, -9.995], [3.989, 11.337, -9.987], [6.024, 1.35, -9.887], [2.001, 8.456, -8.038], [6.003, 8.492, -8.001], [2.003, 2.852, -7.983], [6.009, 2.859, -7.958], [8.008, 4.276, -8.03], [3.992, 9.889, -8.016], [4.005, 4.262, -8.01], [0.015, 9.881, -8.003], [6.004, 7.075, -6.004], [6.004, 1.415, -6.004], [2.001, 7.075, -6.004], [2.001, 1.415, -6.004], [0.0, 0.0, -6.004], [0.0, 5.66, -6.004], [4.002, 0.0, -6.004], [4.002, 5.66, -6.004], [0.0, 9.905, -4.002], [0.0, 4.245, -4.002], [4.002, 9.905, -4.002], [4.002, 4.245, -4.002], [2.001, 2.83, -4.002], [2.001, 8.49, -4.002], [6.004, 2.83, -4.002], [6.004, 8.49, -4.002], [2.001, 1.415, -2.001], [2.001, 7.075, -2.001], [6.004, 1.415, -2.001], [6.004, 7.075, -2.001], [4.002, 5.66, -2.001], [4.002, 0.0, -2.001], [0.0, 5.66, -2.001], [0.0, 0.0, -2.001], [4.002, 4.245, 0.0], [4.002, 9.905, 0.0], [0.0, 4.245, 0.0], [0.0, 9.905, 0.0], [6.004, 8.49, 0.0], [6.004, 2.83, 0.0], [2.001, 8.49, 0.0], [2.001, 2.83, 0.0], [6.004, 7.075, 2.001], [6.004, 1.415, 2.001], [2.001, 7.075, 2.001], [2.001, 1.415, 2.001], [0.0, 0.0, 2.001], [0.0, 5.66, 2.001], [4.002, 0.0, 2.001], [4.002, 5.66, 2.001], [0.0, 9.905, 4.002], [0.0, 4.245, 4.002], [4.002, 9.905, 4.002], [4.002, 4.245, 4.002], [2.001, 2.83, 4.002], [2.001, 8.49, 4.002], [6.004, 2.83, 4.002], [6.004, 8.49, 4.002], [2.001, 1.415, 6.004], [2.001, 7.075, 6.004], [6.004, 1.415, 6.004], [6.004, 7.075, 6.004], [4.002, 5.66, 6.004], [4.002, 0.0, 6.004], [0.0, 5.66, 6.004], [0.0, 0.0, 6.004], [4.006, 9.86, 7.921], [3.998, 4.222, 7.975], [0.017, 9.851, 7.976], [7.979, 4.289, 8.055], [6.015, 8.46, 8.021], [1.957, 2.838, 7.992], [5.998, 2.852, 8.037], [2.024, 8.424, 8.064], [3.897, 0.257, 9.607], [0.023, 0.151, 9.735], [4.042, 5.575, 9.958], [0.004, 5.704, 10.065], [1.933, 1.561, 10.036], [5.989, 7.109, 10.128], [5.978, 1.418, 10.144], [2.077, 6.975, 10.163], [3.692, 9.983, 11.453], [7.898, 10.077, 11.845], [4.035, 3.902, 11.983], [7.954, 4.522, 12.307], [5.744, 8.64, 12.352], [2.732, 7.927, 12.66], [5.409, 1.837, 12.851], [5.598, 10.923, 13.067], [6.977, 6.822, 13.114], [3.44, 5.908, 13.189], [5.738, 4.927, 13.846], [0.332, 8.667, 13.914], [2.141, 3.677, 13.923], [7.548, 11.424, 13.99], [3.826, 9.95, 14.005], [1.232, 6.205, 13.992], [3.009, 1.155, 14.064], [4.881, 7.339, 14.218], [6.788, 2.502, 14.413], [6.12, 9.318, 15.202], [4.374, 3.029, 15.283], [5.272, 0.565, 15.276], [1.688, 10.617, 15.342], [2.575, 8.049, 15.311], [3.522, 5.541, 15.365], [0.86, 1.844, 15.364], [7.032, 6.8, 15.378], [7.952, 4.313, 15.413], [5.705, 4.934, 16.677], [4.814, 7.454, 16.672], [0.338, 8.718, 16.684], [3.943, 9.959, 16.702], [7.463, 11.248, 16.69], [2.173, 3.687, 16.744], [1.293, 6.212, 16.764], [6.582, 2.432, 16.753], [3.065, 1.155, 16.75], [0.805, 1.786, 18.106], [5.266, 0.532, 18.092], [1.696, 10.596, 18.093], [7.933, 4.311, 18.107], [4.384, 3.064, 18.116], [7.03, 6.827, 18.145], [3.5, 5.593, 18.153], [6.164, 9.341, 18.062], [2.598, 8.097, 18.086], [6.599, 2.416, 19.482], [3.055, 1.16, 19.433], [7.483, 11.228, 19.485], [5.717, 4.947, 19.497], [2.153, 3.677, 19.464], [4.809, 7.468, 19.497], [1.267, 6.211, 19.481], [3.923, 9.968, 19.454], [0.368, 8.724, 19.472], [4.377, 3.035, 20.837], [0.836, 1.785, 20.83], [5.271, 0.527, 20.865], [3.476, 5.564, 20.854], [7.951, 4.31, 20.816], [2.593, 8.103, 20.889], [7.041, 6.838, 20.844], [1.709, 10.613, 20.836], [6.133, 9.349, 20.802]]}, "structure_relaxed_in_r2scan": {"lattice_angstrom": [[8.005, 0.0, 0.0], [0.0, 11.32, 0.0], [0.837, 0.03, 40.814]], "species": ["Ir", "Ir", "Ir", "Ir", "Ir", "Ir", "Ir", "Ir", "Ir", "Ir", "Ir", "Ir", "Ir", "Ir", "Ir", "Ir", "Ir", "Ir", "Be", "Be", "Ir", "Ir", "Ir", "Ir", "Ir", "Ir", "Ir", "Be", "Be", "Ir", "Be", "Ir", "Te", "Te", "Te", "Te", "Be", "Te", "Te", "Te", "Te", "Be", "Be", "Be", "Te", "Te", "Be", "Be", "Te", "Be", "Be", "Te", "Be", "Be", "Be", "Be", "Te", "Te", "Te", "Te", "Te", "Te", "Te", "Te", "Be", "Be", "Be", "Be", "Te", "Te", "Te", "Te", "Be", "Be", "Be", "Be", "Te", "Te", "Te", "Te", "Be", "Be", "Be", "Be", "Te", "Te", "Te", "Te", "Be", "Be", "Be", "Be", "Te", "Te", "Te", "Te", "Be", "Be", "Be", "Be", "Te", "Te", "Te", "Te", "Be", "Be", "Be", "Be", "Te", "Te", "Te", "Te", "Be", "Be", "Be", "Be", "Te", "Te", "Te", "Te", "Be", "Be", "Be", "Be", "Be", "Be", "Be", "Be", "Te", "Te", "Te", "Te", "Te", "Te", "Te", "Te", "Ir", "Ir", "Ir", "Be", "Be", "Be", "Ir", "Ir", "Ir", "Ir", "Ir", "Ir", "Ir", "Be", "Be", "Ir", "Ir", "Ir", "Ir", "Ir", "Ir", "Ir", "Ir", "Ir", "Ir", "Ir", "Ir", "Ir", "Ir", "Ir", "Ir", "Ir", "Ir", "Ir", "Ir", "Ir", "Ir", "Ir", "Ir", "Ir", "Ir", "Ir", "Ir", "Ir", "Ir", "Ir", "Ir", "Ir", "Ir", "Ir", "Ir", "Ir", "Ir", "Ir", "Ir", "Ir", "Ir", "Ir", "Ir", "Ir"], "cartesian_positions_angstrom": [[7.548, 8.69, -18.631], [4.873, 4.937, -18.611], [5.762, 2.398, -18.612], [3.061, 9.963, -18.616], [0.441, 6.177, -18.59], [2.192, 1.135, -18.608], [1.322, 3.645, -18.578], [6.69, 11.2, -18.567], [3.959, 7.438, -18.564], [5.335, 9.309, -17.288], [6.21, 6.821, -17.283], [7.985, 1.764, -17.275], [3.575, 3.064, -17.238], [4.372, 0.549, -17.208], [7.136, 4.289, -17.223], [1.752, 8.096, -17.203], [2.615, 5.521, -17.166], [0.88, 10.604, -16.971], [3.254, 9.946, -16.324], [2.322, 1.063, -16.248], [4.888, 4.946, -15.935], [5.772, 2.515, -15.916], [1.357, 3.441, -15.875], [0.409, 6.111, -15.803], [7.506, 8.675, -15.851], [6.509, 11.195, -15.785], [4.001, 7.469, -15.785], [5.133, 9.417, -15.027], [7.311, 4.094, -14.893], [1.892, 9.235, -14.768], [0.338, 10.874, -14.506], [3.85, 11.253, -14.48], [6.141, 7.055, -14.185], [2.188, 6.753, -13.994], [1.748, 1.684, -13.9], [5.888, 1.346, -13.718], [2.013, 8.526, -12.083], [4.003, 9.942, -12.117], [0.038, 9.917, -12.064], [7.947, 4.265, -12.043], [4.048, 4.271, -12.057], [6.038, 8.541, -11.973], [2.019, 2.978, -11.853], [6.001, 2.946, -11.648], [2.012, 7.073, -10.063], [5.988, 7.097, -10.02], [7.986, 5.683, -10.046], [4.008, 5.633, -10.049], [2.017, 1.414, -9.988], [0.044, 11.302, -9.997], [4.001, 11.316, -10.009], [6.02, 1.354, -9.893], [2.003, 8.461, -8.03], [6.004, 8.493, -8.009], [2.008, 2.839, -7.994], [6.008, 2.851, -7.963], [8.01, 4.263, -8.017], [3.993, 9.89, -8.017], [4.005, 4.258, -8.005], [0.014, 9.888, -8.004], [6.004, 7.075, -6.004], [6.004, 1.415, -6.004], [2.001, 7.075, -6.004], [2.001, 1.415, -6.004], [0.0, 0.0, -6.004], [0.0, 5.66, -6.004], [4.002, 0.0, -6.004], [4.002, 5.66, -6.004], [0.0, 9.905, -4.002], [0.0, 4.245, -4.002], [4.002, 9.905, -4.002], [4.002, 4.245, -4.002], [2.001, 2.83, -4.002], [2.001, 8.49, -4.002], [6.004, 2.83, -4.002], [6.004, 8.49, -4.002], [2.001, 1.415, -2.001], [2.001, 7.075, -2.001], [6.004, 1.415, -2.001], [6.004, 7.075, -2.001], [4.002, 5.66, -2.001], [4.002, 0.0, -2.001], [0.0, 5.66, -2.001], [0.0, 0.0, -2.001], [4.002, 4.245, 0.0], [4.002, 9.905, 0.0], [0.0, 4.245, 0.0], [0.0, 9.905, 0.0], [6.004, 8.49, 0.0], [6.004, 2.83, 0.0], [2.001, 8.49, 0.0], [2.001, 2.83, 0.0], [6.004, 7.075, 2.001], [6.004, 1.415, 2.001], [2.001, 7.075, 2.001], [2.001, 1.415, 2.001], [0.0, 0.0, 2.001], [0.0, 5.66, 2.001], [4.002, 0.0, 2.001], [4.002, 5.66, 2.001], [0.0, 9.905, 4.002], [0.0, 4.245, 4.002], [4.002, 9.905, 4.002], [4.002, 4.245, 4.002], [2.001, 2.83, 4.002], [2.001, 8.49, 4.002], [6.004, 2.83, 4.002], [6.004, 8.49, 4.002], [2.001, 1.415, 6.004], [2.001, 7.075, 6.004], [6.004, 1.415, 6.004], [6.004, 7.075, 6.004], [4.002, 5.66, 6.004], [4.002, 0.0, 6.004], [0.0, 5.66, 6.004], [0.0, 0.0, 6.004], [4.011, 9.869, 7.927], [4.004, 4.223, 7.968], [0.013, 9.854, 7.975], [7.989, 4.295, 8.046], [6.015, 8.448, 8.043], [1.961, 2.845, 7.985], [6.01, 2.853, 8.048], [2.026, 8.432, 8.07], [3.902, 0.26, 9.629], [0.025, 0.142, 9.753], [4.042, 5.566, 9.962], [0.012, 5.704, 10.076], [1.93, 1.566, 10.003], [5.989, 7.078, 10.128], [5.982, 1.414, 10.132], [2.085, 6.977, 10.158], [3.671, 10.007, 11.468], [7.873, 10.073, 11.822], [4.026, 3.893, 11.988], [7.972, 4.505, 12.334], [5.716, 8.613, 12.342], [2.734, 7.915, 12.659], [5.433, 1.854, 12.816], [5.6, 10.932, 13.041], [6.957, 6.829, 13.114], [3.47, 5.913, 13.199], [5.75, 4.908, 13.864], [0.32, 8.692, 13.928], [2.144, 3.698, 13.925], [7.552, 11.411, 13.988], [3.831, 9.966, 14.011], [1.223, 6.222, 13.988], [3.037, 1.18, 14.05], [4.875, 7.379, 14.22], [6.764, 2.476, 14.428], [6.128, 9.348, 15.277], [4.356, 3.034, 15.297], [5.261, 0.574, 15.282], [1.698, 10.636, 15.339], [2.569, 8.053, 15.312], [3.532, 5.555, 15.369], [0.854, 1.841, 15.344], [7.022, 6.81, 15.374], [7.954, 4.312, 15.403], [5.71, 4.938, 16.686], [4.811, 7.458, 16.698], [0.345, 8.732, 16.667], [3.936, 9.961, 16.713], [7.467, 11.262, 16.694], [2.17, 3.699, 16.727], [1.298, 6.216, 16.758], [6.591, 2.433, 16.754], [3.059, 1.169, 16.736], [0.814, 1.798, 18.101], [5.261, 0.542, 18.082], [1.693, 10.608, 18.082], [7.938, 4.318, 18.092], [4.39, 3.067, 18.106], [7.041, 6.835, 18.136], [3.494, 5.589, 18.149], [6.162, 9.349, 18.054], [2.591, 8.104, 18.083], [6.595, 2.423, 19.48], [3.053, 1.165, 19.437], [7.484, 11.242, 19.483], [5.718, 4.945, 19.472], [2.155, 3.689, 19.458], [4.811, 7.474, 19.476], [1.265, 6.212, 19.465], [3.919, 9.977, 19.446], [0.365, 8.731, 19.452], [4.38, 3.05, 20.824], [0.821, 1.798, 20.819], [5.27, 0.542, 20.866], [3.485, 5.577, 20.849], [7.953, 4.316, 20.826], [2.591, 8.103, 20.865], [7.038, 6.844, 20.837], [1.7, 10.617, 20.824], [6.131, 9.354, 20.781]]}}], "notes_on_the_results": {"notes": ["in 1 of its 2 cells the two crystals have mixed, so the interface isn't abrupt: the barrier there is that of the mixed layer found, and not of the contact's own crystal and face, and the interface energy includes the heat of that reaction, as far as this thin cell and short search let it go", "the search could add or remove atoms at the chemical potentials given, as if from a reservoir, and the interface energy includes what that gained; had the two crystals been their only source, with pure elements left over, the same cells would give 1.46 J/m², or less if those elements reacted in turn"]}, "run_times": ["structure search with the learned potential PET-MAD, 8 runs (96 to 201 atoms): 572 to 1,183 s each on 16 vCPUs (AMD EPYC, Intel Xeon).", "r²SCAN relaxation in our DFT code, 2 runs (96 to 196 atoms): 167 to 484 s each on 16 vCPUs (Intel Xeon).", "r²SCAN single point in our DFT code (96 atoms): 640 s on 16 vCPUs (Intel Xeon).", "r²SCAN single point in our DFT code (196 atoms): 157 s on 60 vCPUs (AMD EPYC)."]}